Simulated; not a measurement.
{"formula": "SrAg4Au2", "space_group": "Cmmm", "property": "plasma frequency and Fermi velocity", "method": {"name": "r²SCAN", "program": "The DFT code and BoltzTraP2 26.3.1", "known_error": "In our tests on 28 metals, its plasma frequencies missed the measured ones by 13% in the median and were mostly too high, most of all in the magnets Fe and FeSn, at 1.7 and 2.6 times the measured."}, "notes": ["BoltzTraP2 interpolated the bands from 4232 irreducible k-points. The sums over the Fermi surface are at 300 K, without spin–orbit coupling. The plasma frequency is Drude's, unscreened. All electrons are taken to have one mean free path λ, which isn't calculated. Correlations that make electrons heavier are left out."], "structure": {"cell": {"a": 4.156, "b": 17.061, "c": 4.156}, "sites": [["Sr", "2a", 0, 0, 0], ["Ag", "4i", 0, 0.309, 0], ["Ag", "4j", 0, 0.1911, 0.5], ["Au", "4j", 0, 0.4205, 0.5]], "relaxed_in": "r²SCAN", "starting_structure": "a calculated one from the Alexandria database"}, "values": {"plasma_frequency_eV": 5.66, "rms_fermi_velocity_1e5_m_per_s": 9.14, "resistivity_times_mean_free_path_1e-16_ohm_m2": 14.9, "lowest_plasma_frequency_eV": 5.21, "highest_plasma_frequency_eV": 6.43, "resistivity_times_mean_free_path_along_best_axis_1e-16_ohm_m2": 11.7, "resistivity_times_mean_free_path_along_worst_axis_1e-16_ohm_m2": 17.3}, "ground_state": {"method": "r²SCAN", "program": "dft", "energy_above_hull_meV_per_atom": 39, "magnetic_order": "none"}, "notes_on_the_results": {"notes": ["The plasma frequency is 6.43 eV along b, 5.27 along a and 5.21 along c, with a root mean square of 5.66. On their own k-mesh, these sums have 0.31 states per eV and atom at the Fermi level.", "The resistivity times λ is 11.7 × 10⁻¹⁶ Ω m² along b, 17.3 along a and 17.3 along c, with a harmonic mean of 14.9."]}, "run_times": {"this_property": ["r²SCAN single point with band energies (7 atoms, 320 k-points, bands at 112 k-points): 27 s on 4 vCPUs (AMD EPYC).", "r²SCAN single point with band energies, 12 runs (7 atoms, 320 k-points): from 11 s (bands at 265 k-points) to 20 s (bands at 1,058 k-points) on 16 vCPUs (AMD EPYC), summing to 3.4 min.", "BoltzTraP2, band interpolation and Boltzmann transport, 4 runs (7 atoms): from 15 s (6 bands, 112 irreducible k-points) to 26 s (7 bands, 1,665 irreducible k-points) on 4 vCPUs (AMD EPYC), summing to 76 s.", "BoltzTraP2, band interpolation and Boltzmann transport (7 atoms, 7 bands, 4,232 irreducible k-points): 75 s on 32 vCPUs (AMD EPYC).", "Together these used 1.7 vCPU-hours."]}}